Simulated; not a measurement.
{"series": "Guests making the same hops into vacancies of amorphous W₄N, in which only the guest changes", "guest": "Au", "host": "amorphous W₄N", "what": "One Au atom on a site of W, hopping into a vacancy of that site's element beside it. A real glass needn't diffuse by vacancies, which can close up, above all when it's warm.", "method": "Plane-wave PAW DFT in our DFT code, in neutral cells at the host's own lattice, with a Gaussian smearing of 0.1 eV and no vibrational terms. r²SCAN relaxed the atoms to about 0.025 eV/Å, and ran climbing-image elastic bands to 0.06, at the one k-point (¼, ¼, ¼) and without the program's default test that a top has only one unstable direction. Its energies are single points with a search for lower electronic states, on a shifted 2×2×2 mesh, with a smooth cutoff centred on 510 eV, and are extrapolated to no smearing. PBEsol and RPBE have the same structures, scaled to the host's volume in that functional, with no relaxation or search of their own, so a very low barrier can come out negative. They start from r²SCAN's state, or for a foreign guest from V to Ni afresh, with a moment on it.", "search": "The learned potential PET-MAD-S 1.6 tried 24 random vacancies, each with up to three of its nearest like atoms. 24 stayed open at both ends of a hop with a barrier, and each took its easiest such hop. r²SCAN ran 12 of them for the host's own atom, and these are among those that it confirmed. So they aren't a fair sample of all its sites, and probably favour that atom over a guest. A guest starts from that atom's band. The potential also relaxed three bowed paths for it, and r²SCAN ran the lowest that went another way, if that was about as low. Other neighbours' hops, and the vacancy's way back round the guest, weren't tried.", "definitions": "The substitution energy is that of exchanging a host atom for the guest, with both elements as reservoirs. It and the binding count from any lower state to which the host relaxed once its atom was put back (host_settled_by_eV). A vacancy's formation energy is against its own element too. The binding is positive where the guest makes the vacancy cheaper to form. The barrier is the path's top over its start. The activation over the host's own atom is the guest's barrier, less that atom's on the same hop and less the binding. An element's reference is its crystal, relaxed in each functional: face-centred cubic Au; body-centred cubic W. A rate is (kT/h) exp(−barrier/kT), with that prefactor assumed, for a guest that is already at the start. It ignores the hop back, and so is no rate of diffusion. Neighbours lie within 0.45 Å of the sum of the two covalent radii. Charges and volumes are Bader's, and are null where the program warned of unstable basins at or beside the guest, and for Be, whose charges proved erratic. Moments are Hirshfeld's, and in a host that is otherwise no magnet a small one on the cell alone may be an artefact. atoms_near lists those within 3.6 Å of the guest, by their x, y and z from it in Å. band is at the one k-point, and gives each image's distance of the guest from its start in Å, and its energy in eV. Of the other bands, an unfinished one was usually stopped as too high, so its top is no saddle, and one to no well ends under 0.05 eV below its top. band's_warnings are the program's own codes. estimated_change_at_a_relaxed_volume_eV comes from the pressures and the bulk modulus, and isn't included in any value.", "lab_check": "This sort of host hasn't been checked. In metallic glasses, changes between guests in the main method's mean activation over the host's own atom missed those in measured activation energies of diffusion by 105% of their size.", "known_errors": "Sites differ, and one guest's barriers in one host scatter by a median 60% of their mean. A missed path leaves a barrier too high. Twice as many bowed paths from another seed moved 48 barriers by a mean of 0.000 eV (0.0% of their mean size). Going from the one k-point to the mesh moved 1309 barriers of voids and vacancies by a mean of 0.05 eV (5% of their mean size), and a 3×3×3 mesh then moved 16 voids' barriers by a mean of 0.02 eV (1% of their mean size). VASP's r²SCAN, on the same structures, differed from 23 barriers by a mean of 0.005 eV (0.5% of their mean size). The test of a top's order left 13 voids' barriers unchanged, 12 of them in metallic glasses. Three more, in trial cells of nitrides, gave no comparison, as the repeat found a lower start. No larger cell was tried.", "the_host": {"cells": "3 periodic cells with no surface, chosen from four or five for a low energy and no strong Bragg peak, though so small a cell can be partly ordered or demixed. Learned potentials quenched them from the melt (NEP89, under 1 GPa, at about 200 and 600 K/ps; PET-MAD-S 1.6 at about 1000 K/ps), with springs to keep hot anions from pairing. The learned PET-MAD-S 1.6 annealed each briefly and kept whichever of 550 or more local disturbances, swaps of unlike atoms among them, lowered it, and r²SCAN relaxed it to about zero stress. Such a glass can still settle further, and a deposited film can be more porous, less pure or crystalline.", "atoms_in_a_cell": {"N": 20, "W": 80}, "in_r²SCAN_without_spin": {"density_g_cm3": 17.42, "one_cell's_rough_bulk_modulus_GPa": 300, "states_at_the_Fermi_level_per_eV_and_atom": 0.53, "mean_Bader_charges_e": {"N": -1.56, "W": 0.39}}}, "over_the_hops": {"on_W_sites": {"substitution_energy_eV": {"count": 4, "mean": {"r²SCAN": 1.02, "PBEsol": 0.88, "RPBE": 1.03}, "r²SCAN's_range": [0.24, 1.87], "r²SCAN's_standard_error": 0.36, "methods'_agreement_beyond_0.05_eV": {"on_each_member's_sign": {"agree": 3, "disagree": 0, "too_close_to_tell": 1}, "on_each_pair's_order": {"agree": 6, "disagree": 0}}}, "binding_to_the_vacancy_eV": {"count": 2, "mean": {"PBEsol": 0.45, "RPBE": 0.47}, "r²SCAN's_range": [0.24, 0.68], "r²SCAN's_standard_error": 0.22, "methods'_agreement_beyond_0.05_eV": {"on_each_member's_sign": {"agree": 2, "disagree": 0}, "on_each_pair's_order": {"agree": 1, "disagree": 0}}}, "barrier_eV": {"count": 2, "mean": {"r²SCAN": 0.51, "PBEsol": 0.48, "RPBE": 0.44}, "r²SCAN's_range": [0.45, 0.58], "r²SCAN's_standard_error": 0.07, "methods'_agreement_beyond_0.05_eV": {"on_each_member's_sign": {"agree": 2, "disagree": 0}, "on_each_pair's_order": {"agree": 1, "disagree": 0}}}, "activation_over_the_host's_own_atom_eV": {"count": 2, "mean": {"r²SCAN": -0.89, "PBEsol": -0.81, "RPBE": -0.91}, "r²SCAN's_range": [-1.15, -0.62], "methods'_agreement_beyond_0.05_eV": {"on_each_member's_sign": {"agree": 2, "disagree": 0}, "on_each_pair's_order": {"agree": 1, "disagree": 0}}}}}, "hops": [{"hop": 1, "cell": 1, "between_sites_of": "W", "barrier_eV": {"r²SCAN": 0.58, "PBEsol": 0.62, "RPBE": 0.5}, "end_over_start_eV": {"r²SCAN": -0.75, "PBEsol": -0.72, "RPBE": -0.71}, "substitution_energy_eV": {"r²SCAN": 1.28, "PBEsol": 1.06, "RPBE": 1.28}, "binding_to_the_vacancy_eV": {"r²SCAN": 0.24, "PBEsol": 0.23, "RPBE": 0.25}, "activation_over_the_host's_own_atom_eV": {"r²SCAN": -1.15, "PBEsol": -0.97, "RPBE": -1.14}, "barrier_of_the_host's_own_atom_eV": {"r²SCAN": 1.49, "PBEsol": 1.36, "RPBE": 1.4}, "vacancy's_formation_energy_with_no_guest_eV": {"r²SCAN": 2.78, "PBEsol": 2.84, "RPBE": 2.61}, "log10_of_the_hop's_rate_per_s": {"100 °C": {"r²SCAN": 5.0, "PBEsol": 4.5, "RPBE": 6.1, "spread": 1.6}, "400 °C": {"r²SCAN": 8.8, "PBEsol": 8.5, "RPBE": 9.4, "spread": 0.9}}, "in_r²SCAN": {"with_no_vacancy": {"distance_from_the_site_Å": 0.1, "neighbours": {"W": {"count": 12, "shortest_Å": 2.6, "mean_Å": 2.83}}, "charge_e": -1.17, "volume_Å³": 18.0, "moment_μB": 0.0}, "at_the_start": {"neighbours": {"W": {"count": 11, "shortest_Å": 2.58, "mean_Å": 2.85}}, "charge_e": -1.09, "volume_Å³": 19.6, "moment_μB": 0.0, "atoms_near": "W -1.47 -1.53 1.46; W 2.62 0.21 0.56; W -0.68 -0.15 -2.66; W 1.55 1.53 -1.70; W 0.56 0.21 2.76; W -0.86 2.48 -1.06; W -2.79 -0.32 -0.70; W 1.92 -1.51 -1.58; W -0.69 -2.55 -1.29; W 1.07 2.52 1.13; W 1.76 -2.03 1.85"}, "at_the_top": {"neighbours": {"W": {"count": 9, "shortest_Å": 2.62, "mean_Å": 2.89}}, "charge_e": -0.85, "volume_Å³": 20.0, "moment_μB": 0.0, "atoms_near": "W -0.74 -2.31 1.00; W -0.27 2.08 -1.63; W 1.69 1.95 0.85; W 1.27 -0.56 2.45; W -2.26 -1.30 -1.08; W 2.00 0.78 -1.98; W -0.09 -0.86 -2.88; W 2.97 -0.51 0.17; W -0.75 3.23 0.88; W -3.06 1.52 -0.35; W -3.19 -0.52 1.30"}, "moving_most_across_the_top": "the guest", "at_the_end": {"neighbours": {"W": {"count": 11, "shortest_Å": 2.73, "mean_Å": 2.82}}, "charge_e": -1.24, "volume_Å³": 19.5, "moment_μB": 0.0}, "jump_Å": 2.31, "neighbours_left_behind": 6, "other_atoms_that_moved_over_1_Å": [], "band": [[0.0, 0.0], [0.0, 0.01], [0.2, 0.11], [1.0], [1.9, -0.43], [2.3, -0.87], [2.3, -0.85]], "band's_warnings": ["neb_end_point"], "moved_with_spin": false, "rise_in_the_cell's_pressure_from_start_to_top_GPa": 0.08, "estimated_change_at_a_relaxed_volume_eV": {"barrier": 0.0}}}, {"hop": 2, "cell": 1, "between_sites_of": "W", "no_barrier": "The guest hardly rests at its start, as its path rises by under 0.05 eV, on the band or in the single points.", "no_binding": "The pair falls from its start with hardly any barrier, so that is no resting place.", "substitution_energy_eV": {"r²SCAN": 1.87, "PBEsol": 1.81, "RPBE": 1.76}, "barrier_of_the_host's_own_atom_eV": {"r²SCAN": 0.72, "PBEsol": 0.54, "RPBE": 0.64}, "vacancy's_formation_energy_with_no_guest_eV": {"r²SCAN": 2.78, "PBEsol": 2.98, "RPBE": 2.64}, "in_r²SCAN": {"with_no_vacancy": {"distance_from_the_site_Å": 0.6, "neighbours": {"W": {"count": 9, "shortest_Å": 2.55, "mean_Å": 2.83}}, "charge_e": -0.86, "volume_Å³": 18.6, "moment_μB": 0.0}, "at_the_start": {"neighbours": {"W": {"count": 7, "shortest_Å": 2.53, "mean_Å": 2.78}}, "charge_e": -0.73, "volume_Å³": 20.5, "moment_μB": 0.0, "atoms_near": "W -0.44 0.13 2.49; N 1.42 0.92 -1.94; N 0.66 -2.37 -0.85; W -0.22 2.09 -1.63; W -1.45 -2.35 -0.44; W -2.15 1.70 0.64; W 0.66 -2.42 1.29; W -2.19 -0.07 -1.90; W 0.99 2.60 0.87; N -2.46 0.31 2.20; N -3.46 0.14 -0.28; W 0.43 -0.11 -3.46"}}}, {"hop": 3, "cell": 2, "between_sites_of": "W", "barrier_eV": {"r²SCAN": 0.45, "PBEsol": 0.33, "RPBE": 0.38}, "end_over_start_eV": {"r²SCAN": 0.06, "PBEsol": -0.11, "RPBE": 0.05}, "substitution_energy_eV": {"r²SCAN": 0.68, "PBEsol": 0.63, "RPBE": 0.76}, "binding_to_the_vacancy_eV": {"r²SCAN": 0.68, "PBEsol": 0.68, "RPBE": 0.69}, "activation_over_the_host's_own_atom_eV": {"r²SCAN": -0.62, "PBEsol": -0.65, "RPBE": -0.68}, "barrier_of_the_host's_own_atom_eV": {"r²SCAN": 0.39, "PBEsol": 0.3, "RPBE": 0.37}, "vacancy's_formation_energy_with_no_guest_eV": {"r²SCAN": 1.91, "PBEsol": 2.06, "RPBE": 1.84}, "log10_of_the_hop's_rate_per_s": {"100 °C": {"r²SCAN": 6.9, "PBEsol": 8.4, "RPBE": 7.7, "spread": 1.5}, "400 °C": {"r²SCAN": 9.8, "PBEsol": 10.7, "RPBE": 10.3, "spread": 0.9}}, "in_r²SCAN": {"with_no_vacancy": {"distance_from_the_site_Å": 0.1, "neighbours": {"W": {"count": 11, "shortest_Å": 2.64, "mean_Å": 2.87}}, "charge_e": -1.12, "volume_Å³": 19.6, "moment_μB": 0.0}, "at_the_start": {"neighbours": {"W": {"count": 10, "shortest_Å": 2.78, "mean_Å": 2.9}}, "charge_e": -0.96, "volume_Å³": 21.5, "moment_μB": 0.0, "atoms_near": "W 1.60 2.10 0.86; W -0.14 -2.34 -1.52; W 1.03 -0.65 2.52; W -1.32 -2.24 1.12; W -0.90 0.73 -2.59; W -0.68 2.67 -0.92; W -2.63 -0.94 -0.82; W 1.98 1.32 -1.72; W 1.52 -2.56 0.70; W 3.15 -0.23 0.45; N 2.83 -1.91 -0.69"}, "at_the_top": {"neighbours": {"W": {"count": 9, "shortest_Å": 2.75, "mean_Å": 2.95}}, "charge_e": -0.83, "volume_Å³": 20.9, "moment_μB": 0.0, "atoms_near": "W 2.07 1.77 0.44; W -0.25 2.40 -1.38; W -0.86 -2.59 0.69; W 1.43 -1.14 2.14; W 0.55 -2.14 -1.77; W -2.20 -1.28 -1.25; W -0.46 0.39 -2.99; W 2.36 0.95 -2.11; N -3.28 0.34 -0.25; W -0.32 3.13 1.09; W -2.68 2.13 0.69; W -3.17 -0.65 1.54"}, "moving_most_across_the_top": "the guest", "at_the_end": {"neighbours": {"W": {"count": 12, "shortest_Å": 2.8, "mean_Å": 2.99}}, "charge_e": -0.91, "volume_Å³": 20.2, "moment_μB": 0.0}, "jump_Å": 1.52, "neighbours_left_behind": 4, "other_atoms_that_moved_over_1_Å": ["W 1.1"], "band": [[0.0, 0.0], [0.1, -0.03], [0.4, 0.11], [0.7], [0.9, 0.22], [1.3, -0.01], [1.5, -0.09]], "band's_warnings": ["neb_end_point"], "moved_with_spin": false, "rise_in_the_cell's_pressure_from_start_to_top_GPa": -0.55, "estimated_change_at_a_relaxed_volume_eV": {"barrier": -0.03}}}, {"hop": 4, "cell": 3, "between_sites_of": "W", "no_barrier": "From both sites the guest relaxed to within 1 Å of one place, so it makes no hop between them.", "no_binding": "Beside the vacancy the guest led to an arrangement that is lower for the host's own atom too, and that gain would count as binding.", "substitution_energy_eV": {"r²SCAN": 0.24, "PBEsol": 0.02, "RPBE": 0.31}, "barrier_of_the_host's_own_atom_eV": {"r²SCAN": 0.61, "PBEsol": 0.49, "RPBE": 0.56}, "vacancy's_formation_energy_with_no_guest_eV": {"r²SCAN": 2.11, "PBEsol": 2.2, "RPBE": 1.99}, "in_r²SCAN": {"with_no_vacancy": {"distance_from_the_site_Å": 0.5, "neighbours": {"N": {"count": 1, "shortest_Å": 2.43, "mean_Å": 2.43}, "W": {"count": 8, "shortest_Å": 2.57, "mean_Å": 2.81}}, "charge_e": -0.99, "volume_Å³": 20.8, "moment_μB": 0.0}, "at_the_start": {"neighbours": {"W": {"count": 9, "shortest_Å": 2.68, "mean_Å": 3.03}}, "charge_e": -0.86, "volume_Å³": 23.4, "moment_μB": 0.0, "atoms_near": "W -1.50 -0.01 2.22; W 0.62 -0.61 -2.61; W 2.03 1.93 -0.86; W 0.63 -2.56 1.33; N 2.35 -1.37 1.18; W 2.70 -0.96 -0.96; W 1.18 2.02 2.01; W -1.64 -1.75 -2.09; W -2.54 -1.89 0.44; W 3.17 0.50 1.20; W -1.44 2.80 1.54; N 0.57 3.33 -1.05; N -1.83 2.30 -1.99"}}}], "run_times": ["r²SCAN relaxations and elastic bands in our DFT code, for a hop into a vacancy, 3 runs (99 atoms): 30 to 52 s each on one H200.", "searches for lower electronic states, and single points in r²SCAN, PBEsol and RPBE, in our DFT code, 7 runs (99 to 100 atoms): 28 to 94 s each on one H200.", "a search for paths on the learned potential PET-MAD-S 1.6, 4 runs (99 atoms): 88 to 853 s each on 4 vCPUs (AMD EPYC).", "r²SCAN relaxations and elastic bands in our DFT code, for a hop into a vacancy, 5 runs (99 atoms): 32 to 58 s each on one H100.", "searches for lower electronic states, and single points in r²SCAN, PBEsol and RPBE, in our DFT code, 8 runs (99 to 100 atoms): 31 to 127 s each on one H100.", "r²SCAN relaxations in our DFT code, of a guest on the host's site, 4 runs (100 atoms): 263 to 458 s each on 8 vCPUs (Intel Xeon).", "r²SCAN relaxation of an element's crystal in our DFT code, 2 runs (1 atoms): 7 to 9 s each on 8 vCPUs (AMD EPYC).", "PBEsol relaxation of an element's crystal in our DFT code, 2 runs (1 atoms): 7 s each on 8 vCPUs (AMD EPYC).", "RPBE relaxation of an element's crystal in our DFT code, 2 runs (1 atoms): 7 to 8 s each on 8 vCPUs (AMD EPYC)."]}